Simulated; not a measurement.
{"formula": "TiFePt2", "space_group": "I4/mmm", "property": "surface energy and work function", "of": {"face": "(1 0 1)", "termination": "half a plane of Ti, with Pt at 0.87 Å beneath it as cut"}, "method": {"name": "r²SCAN on a slab", "program": "dft", "known_error": "In our r²SCAN tests on four faces of Fe and Ni, work functions were 0.25 to 1.0 eV too low, and Fe's mean surface energy matched measurement; other magnets' are untested."}, "notes": ["The slab was started in the crystal's magnetic order, and no other was tried at the face.", "The surface stress is rough: in our test on one face of a metal, it went from 0.8 to 1.9 N/m with the mesh and the thickness.", "The moments are sizes, for each element's outermost atoms, however deep those lie. Each is within a sphere whose radius is about 0.4 of its atom's shortest bond, so a change in that bond at the face changes the value by that alone.", "The cut leaves half of one plane on each side, and a face that ends in a whole plane can have very different values.", "The cut breaks 24.0 Ti–Pt (2.73 Å), 12.0 Fe–Pt (2.73 Å), 12.0 Pt–Pt (2.75 Å) and 12.0 Ti–Fe (2.75 Å) bonds per nm², for the two new faces together.", "The slab is bare and stoichiometric. A learned potential (PET-OMat) chose its cut and starting positions, from which r²SCAN relaxed it. A reconstruction may have been missed, and no other thickness was tried.", "The values leave out spin–orbit coupling.", "The remaining notes are on the crystal's structure and ground state.", "r²SCAN can give a metal moments that are too large, or that the real one lacks, and can choose the wrong order."], "values": {"surface_energy_J_per_m2": 2.58, "work_function_eV": 3.74, "tensile_surface_stress_averaged_over_directions_N_per_m": 2.3, "outer_atoms_move_out_from_slab_middle_A": {"Ti": -0.26}, "moment_within_spheres_of_topmost_atoms_μB": {"Ti": 0.78, "Fe": {"least": 2.93, "greatest": 3.44}}, "their_moment_within_spheres_in_the_crystal_μB": {"Ti": 0.45, "Fe": 3.04}}, "structure": {"cell": {"a": 3.887, "c": 7.648}, "sites": [["Ti", "2a", 0, 0, 0], ["Fe", "2b", 0, 0, 0.5], ["Pt", "4d", 0, 0.5, 0.25]], "relaxed_in": "r²SCAN", "starting_structure": "a calculated one from the Alexandria database", "slab": {"atoms": 24, "thickness_A": 10.4, "surface_cell": {"a": 3.89, "b": 8.58, "gamma": 90.0}}}, "ground_state": {"method": "r²SCAN", "program": "dft", "energy_above_hull_meV_per_atom": 0, "magnetic_order": "ferromagnetic"}, "notes_on_the_results": {"notes": ["Another cut of this face gives 2.53 J/m², as the mean of its two sides.", "The remaining notes are on the crystal's structure and ground state.", "An estimate puts this formula's other structure higher. It rests on a stored DFT result in the DFT code's r²SCAN."]}, "run_times": {"this_property": ["The learned potential PET-OMat, first guess at the structure, which DFT may not use (4 atoms): 9 s on 4 vCPUs (Intel Xeon).", "The learned potential PET-OMat, screening and relaxations of candidate slabs, 3 runs (at most 96 atoms): from 26 s (1 face) to 98 s (13 faces) on 16 vCPUs (AMD EPYC), summing to 2.5 min.", "r²SCAN relaxation in a fixed cell (20 atoms, 56 k-points, spin-polarised, cell with vacuum, 11 steps): 2.0 min on 16 vCPUs (Intel Xeon).", "r²SCAN single point (20 atoms, 120 k-points, spin-polarised, cell with vacuum): 35 s on 16 vCPUs (AMD EPYC).", "r²SCAN single point (4 atoms, 3,600 k-points, spin-polarised): 65 s on 4 vCPUs (Intel Xeon Platinum 8488C).", "r²SCAN relaxation in a fixed cell, 4 runs (spin-polarised, cell with vacuum): from 29 s (12 atoms, 100 k-points, 5 steps) to 63 s (24 atoms, 50 k-points, 5 steps) on 16 vCPUs (AMD EPYC), summing to 2.7 min.", "r²SCAN single point, 6 runs (spin-polarised): from 28 s (12 atoms, 196 k-points, cell with vacuum) to 81 s (24 atoms, 98 k-points, cell with vacuum) on 16 vCPUs (AMD EPYC), summing to 4.9 min.", "r²SCAN single point, 2 runs (4 atoms, spin-polarised): 78 s (3,332 k-points) and 89 s (3,724 k-points) on 4 vCPUs (Intel Xeon).", "Together these used 3.6 vCPU-hours.", "These runs were for 5 cuts of its faces together."]}}